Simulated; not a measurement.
{"formula": "InSn(BF4)F2", "space_group": "C2", "property": "Raman spectrum", "method": {"name": "harmonic modes at Γ, from force constants by displacements in r²SCAN+rVV10, and Born charges and Raman tensors by perturbation theory in r²SCAN, with Placzek's formula for a powder's areas at 532 nm and 300 K, off resonance", "program": "The DFT code, with our own scripts for the modes, their symmetries and their areas", "known_error": "In our tests on 40 insulators, half of 110 measured Raman lines were met within 1.4%, and nine in ten within 7%; none of those crystals had an imaginary mode at Γ."}, "notes": ["Strongest means of largest area. Widths aren't calculated, and a narrow line may stand taller.", "A mode whose frequency is imaginary or zero has no Raman strength.", "Only a few kinds of bond are examined in naming a mode's motion, so it may also stretch others.", "A negative frequency is an imaginary one.", "Stability away from Γ wasn't calculated.", "The values leave out spin–orbit coupling.", "The remaining notes are on the crystal's structure and ground state.", "The gap of a halide in r²SCAN+rVV10 is typically 25 to 35% too narrow, by our tests."], "caution": "Some of these results are doubtful; see the notes after them.", "values": {"lines_allowed_by_symmetry": 24, "strongest_line_cm-1": null, "strongest_line_percent_of_area": null, "strongest_line_efficiency_1e-9_per_cm_per_sr": null, "total_efficiency_1e-9_per_cm_per_sr": null, "lines": [{"frequency_cm-1": -31, "symmetry": "B", "area_percent_of_strongest": null, "kinetic_energy_and_motion": "In 61%, F 30%"}, {"frequency_cm-1": 22, "symmetry": "B", "area_percent_of_strongest": null, "kinetic_energy_and_motion": "F 83%"}, {"frequency_cm-1": 46, "symmetry": "B", "area_percent_of_strongest": null, "kinetic_energy_and_motion": "F 54%, Sn 28%, In 17%"}, {"frequency_cm-1": 59, "symmetry": "A", "area_percent_of_strongest": null, "kinetic_energy_and_motion": "F 77%, In 19%"}, {"frequency_cm-1": 83, "symmetry": "B", "area_percent_of_strongest": null, "kinetic_energy_and_motion": "F 72%, In 18%; shifts BF₄ groups"}, {"frequency_cm-1": 92, "symmetry": "B", "area_percent_of_strongest": null, "kinetic_energy_and_motion": "F 83%"}, {"frequency_cm-1": 103, "symmetry": "A", "area_percent_of_strongest": null, "kinetic_energy_and_motion": "F 82%"}, {"frequency_cm-1": 105, "symmetry": "B", "area_percent_of_strongest": null, "kinetic_energy_and_motion": "Sn 48%, F 40%"}, {"frequency_cm-1": 138, "symmetry": "A", "area_percent_of_strongest": null, "kinetic_energy_and_motion": "F 42%, In 30%, Sn 27%"}, {"frequency_cm-1": 139, "symmetry": "B", "area_percent_of_strongest": null, "kinetic_energy_and_motion": "F 76%, Sn 18%; stretches Sn–F"}, {"frequency_cm-1": 212, "symmetry": "A", "area_percent_of_strongest": null, "kinetic_energy_and_motion": "F 82%, Sn 16%"}, {"frequency_cm-1": 217, "symmetry": "B", "area_percent_of_strongest": null, "kinetic_energy_and_motion": "F 85%"}, {"frequency_cm-1": 230, "symmetry": "A", "area_percent_of_strongest": null, "kinetic_energy_and_motion": "F 83%"}, {"frequency_cm-1": 338, "symmetry": "A", "area_percent_of_strongest": null, "kinetic_energy_and_motion": "F 100%; bends BF₄ groups"}, {"frequency_cm-1": 380, "symmetry": "A", "area_percent_of_strongest": null, "kinetic_energy_and_motion": "F 100%; bends BF₄ groups"}, {"frequency_cm-1": 407, "symmetry": "B", "area_percent_of_strongest": null, "kinetic_energy_and_motion": "F 91%; stretches Sn–F"}, {"frequency_cm-1": 468, "symmetry": "A", "area_percent_of_strongest": null, "kinetic_energy_and_motion": "F 89%; stretches Sn–F"}, {"frequency_cm-1": 502, "symmetry": "B", "area_percent_of_strongest": null, "kinetic_energy_and_motion": "F 92%; bends BF₄ groups"}, {"frequency_cm-1": 518, "symmetry": "A", "area_percent_of_strongest": null, "kinetic_energy_and_motion": "F 94%; bends BF₄ groups"}, {"frequency_cm-1": 525, "symmetry": "B", "area_percent_of_strongest": null, "kinetic_energy_and_motion": "F 92%; bends BF₄ groups"}, {"frequency_cm-1": 761, "symmetry": "A", "area_percent_of_strongest": null, "kinetic_energy_and_motion": "F 99%; stretches B–F symmetrically"}, {"frequency_cm-1": 978, "symmetry": "B", "area_percent_of_strongest": null, "kinetic_energy_and_motion": "B 83%, F 17%; stretches B–F antisymmetrically"}, {"frequency_cm-1": 1048, "symmetry": "A", "area_percent_of_strongest": null, "kinetic_energy_and_motion": "B 79%, F 21%; stretches B–F antisymmetrically"}, {"frequency_cm-1": 1087, "symmetry": "B", "area_percent_of_strongest": null, "kinetic_energy_and_motion": "B 79%, F 21%; stretches B–F antisymmetrically"}], "optical_modes_by_where_symmetry_allows_them": {"Raman and infrared": "11A + 13B"}, "mean_electronic_permittivity": 2.53}, "structure": {"cell": {"a": 6.733, "b": 13.036, "c": 5.359, "beta": 132.34}, "sites": [["In", "2a", 0, 0, 0], ["Sn", "2b", 0, 0.7475, 0.5], ["B", "2b", 0, 0.2587, 0.5], ["F", "4c", -0.0763, 0.3192, 0.2341], ["F", "4c", 0.2184, 0.6313, 0.8378], ["F", "4c", 0.2159, 0.195, 0.6059]], "relaxed_in": "r²SCAN+rVV10", "starting_structure": "a calculated one from the Alexandria database"}, "ground_state": {"method": "r²SCAN+rVV10", "program": "dft", "energy_above_hull_meV_per_atom": 79, "magnetic_order": "none"}, "notes_on_the_results": {"notes": ["Its lines under 50 cm⁻¹ aren't counted among the strongest, in the shares or in the efficiencies. They lie close to the laser's own line, and their areas go nearly as the inverse square of an unsure frequency. As calculated, and in percent of the strongest line above 50 cm⁻¹, those areas are 339 at 22 and 202 at 46 cm⁻¹.", "By the unsettled areas, the line of largest area above 50 cm⁻¹, at 59 cm⁻¹ and of symmetry A, has an efficiency of 36.9 × 10⁻⁹ per cm and steradian, and 23% of the area of all the transverse lines above 50 cm⁻¹. Together, they have 160 × 10⁻⁹ per cm and steradian.", "The line at 468 cm⁻¹ is 84% as strong as the strongest, so a small error could make them change places.", "No strongest line or area counts as a value, since the structure is unstable as calculated.", "For the three strongest lines above 50 cm⁻¹ by the unsettled areas, the sites with at least 15% of the kinetic energy are: F3 (35%), F1 (34%) and In (19%) in the A line at 59 cm⁻¹; F2 (84%) in the A line at 468 cm⁻¹; In (30%), Sn (27%) and F2 (24%) in the A line at 138 cm⁻¹. An element's sites are numbered in the structure's order.", "An imaginary frequency means that in r²SCAN+rVV10 the crystal would distort along that vibration. Moving the atoms along the vibration at 31i cm⁻¹ would lower the space group to P1.", "Polar modes are given at their transverse frequencies, with only the Raman area that is scattered within about 15 cm⁻¹ of those. Their longitudinal and oblique waves scatter at other frequencies, up to 1128 cm⁻¹, and are left out of the lines, the total and the shares.", "The remaining notes are on the crystal's structure and ground state.", "The crystal's relaxation moved far from the starting structure."]}, "run_times": {"this_property": ["r²SCAN+rVV10 finite-difference Γ-point phonons with their ground state (9 atoms, 63 k-points): 79 s on 16 vCPUs (Intel Xeon).", "r²SCAN DFPT permittivity and Born charges with their ground state (9 atoms, 63 k-points, further k-points of its own for the field's response): 11 s on 16 vCPUs (Intel Xeon).", "r²SCAN DFPT Raman tensors and χ⁽²⁾ with their ground state (9 atoms, 3×3×3 k-mesh, 96-point k-mesh for the density and further k-points of its own for the field's response): 1.8 min on 16 vCPUs (Intel Xeon).", "Together these used 52 vCPU-minutes."]}}